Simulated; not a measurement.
{"formula": "Sr3Au3Si", "space_group": "C2/m", "property": "electric field gradients and quadrupole couplings", "method": {"name": "r²SCAN", "program": "dft", "known_error": "These runs use's own PAW data, which differ from the ground state's."}, "notes": ["The gradients are for atoms at rest. Vzz is the tensor's principal value of largest size. A coupling is the size of eQVzz/h, for the isotope's tabulated quadrupole moment Q (Stone, IAEA, INDC(NDS)-0833, 2021). A site's number counts its element's sites in the structure's order.", "Spin–orbit coupling is left out, which can move the gradients at and beside Au. In our tests it moved some heavy elements' by next to nothing, and Bi's in Bi₂Se₃ by over half."], "caution": "Some of these results are doubtful; see the notes after them.", "structure": {"cell": {"a": 11.565, "b": 4.376, "c": 16.765, "beta": 114.21}, "sites": [["Sr", "4i", 0.0844, 0, 0.408], ["Sr", "4i", 0.0924, 0, 0.9209], ["Sr", "4i", 0.2742, 0, 0.2252], ["Au", "4i", 0.3784, 0, 0.4314], ["Au", "4i", 0.3795, 0, 0.9247], ["Au", "4i", 0.4304, 0, 0.7621], ["Si", "4i", 0.2198, 0, 0.627]], "relaxed_in": "r²SCAN", "starting_structure": "a calculated one from the Alexandria database"}, "values": {"sites": {"Sr1": {"Vzz_1e21_V_per_m2": -4.5, "asymmetry": 0.35, "isotope": "87Sr", "quadrupole_coupling_size_MHz": 33.2, "highest_NQR_line_MHz": 5.48}, "Sr2": {"Vzz_1e21_V_per_m2": -3.11, "asymmetry": 0.27, "isotope": "87Sr", "quadrupole_coupling_size_MHz": 22.9, "highest_NQR_line_MHz": 3.8}, "Sr3": {"Vzz_1e21_V_per_m2": 3.01, "asymmetry": 0.44, "isotope": "87Sr", "quadrupole_coupling_size_MHz": 22.2, "highest_NQR_line_MHz": 3.64}, "Au1": {"Vzz_1e21_V_per_m2": 42.6, "asymmetry": 0.66, "Vzz_axis": "at 89° to its shortest bond (to Si)", "isotope": "197Au", "quadrupole_coupling_size_MHz": 563, "highest_NQR_line_MHz": 301}, "Au2": {"Vzz_1e21_V_per_m2": 12.9, "asymmetry": 0.68, "Vzz_axis": "along b", "isotope": "197Au", "quadrupole_coupling_size_MHz": 171, "highest_NQR_line_MHz": 91.7}, "Au3": {"Vzz_1e21_V_per_m2": -36.8, "asymmetry": 0.43, "Vzz_axis": "towards a neighbouring Si", "isotope": "197Au", "quadrupole_coupling_size_MHz": 486, "highest_NQR_line_MHz": 250}, "Si": {"Vzz_1e21_V_per_m2": 1.0, "asymmetry": 0.88}}}, "ground_state": {"method": "r²SCAN", "program": "dft", "energy_above_hull_meV_per_atom": 37, "magnetic_order": "none"}, "notes_on_the_results": {"notes": ["By Löwdin's projections in the DFT code, Au1's d orbitals hold 9.60 electrons, and dxy + dx²−y² − (dxz + dyz)/2 − dz² is −0.07, with z along the axis of Vzz; Au2's d orbitals hold 9.71 electrons, and dxy + dx²−y² − (dxz + dyz)/2 − dz² is 0.00, with z along the axis of Vzz; Au3's d orbitals hold 9.68 electrons, and dxy + dx²−y² − (dxz + dyz)/2 − dz² is +0.06, with z along the axis of Vzz. These counts move charge from anions to cations, so they compare only between sites with like neighbours, and to about 0.03 electron. A positive imbalance makes Vzz more positive, but uneven p orbitals, which aren't counted, often outweigh it.", "The gradient at Au1, Au2 and Au3 is less sure than the known error says. Those of linear gold(I) were 11 to 38% too small, and those of square-planar gold(III) up to 1.9 mm/s off, most of all where the measured one is near zero.", "At Sr1, Sr2, Sr3 and Si, a coarser mesh of k-points may change the gradient by up to a quarter, or by 0.04 × 10²¹ V/m² where it is small.", "Where the asymmetry is near 1, Vzz's sign and axis say little.", "The remaining notes are on the crystal's structure and ground state.", "The crystal's relaxation moved far from the starting structure."]}, "run_times": {"this_property": ["r²SCAN single point with electric field gradients (14 atoms, 540 k-points): 35 s on 16 vCPUs (Intel Xeon).", "r²SCAN single point with electric field gradients on a coarser k-mesh as a check (14 atoms, 288 k-points): 91 s on 4 vCPUs (Intel Xeon).", "r²SCAN single point (14 atoms, 288 k-points): 69 s on 16 vCPUs (Intel Xeon).", "Together these used 34 vCPU-minutes."]}}